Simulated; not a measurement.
{"formula": "Sc2MnB6", "space_group": "Pbam", "property": "altermagnetism and spin splitting", "method": {"name": "r²SCAN", "program": "dft", "known_error": "Its classing of a given order agreed with a second analysis for all 137 antiferromagnets in our tests, so it is as sure as the calculated order and structure."}, "notes": ["The remaining notes are on the crystal's structure and ground state.", "r²SCAN can give a metal moments that are too large, or that the real one lacks, and can choose the wrong order."], "values": {"is_altermagnet": false, "largest_spin_moment_within_a_sphere_μB": 1.62, "best_other_order_less_best_altermagnet_meV_per_magnetic_atom": -34}, "structure": {"cell": {"a": 8.847, "b": 11.154, "c": 3.33}, "sites": [["Sc", "4g", 0.0567, 0.1285, 0], ["Sc", "4g", 0.1803, 0.4148, 0], ["Mn", "4g", 0.1394, 0.6802, 0], ["B", "4h", 0.02, 0.288, 0.5], ["B", "4h", 0.0529, 0.5656, 0.5], ["B", "4h", 0.102, 0.972, 0.5], ["B", "4h", 0.1306, 0.8169, 0.5], ["B", "4h", 0.2064, 0.2362, 0.5], ["B", "4h", 0.2494, 0.0793, 0.5]], "relaxed_in": "r²SCAN", "starting_structure": "a calculated one from the Open Quantum Materials Database"}, "ground_state": {"method": "r²SCAN", "program": "dft", "energy_above_hull_meV_per_atom": 0, "magnetic_order": "antiferromagnetic"}, "notes_on_the_results": {"notes": ["In the calculated order, spins are parallel out to 3.33 Å, and opposed in all of the Mn–Mn pairs at 4.69 Å and in all at 4.72 Å. The real crystal's pattern can be another.", "It isn't an altermagnet, since an inversion takes one spin's atoms to the other's, which makes the two spins' bands the same at every k-point. Of the orders that were searched, the best altermagnet lies 34 meV per Mn higher. That compares the best order of each sort on the structure and k-points of the search's rougher runs, and so leaves out what each gains by relaxing."]}}